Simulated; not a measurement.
{"formula": "C14H10Cl2N2", "space_group": "P2_1/c", "property": "orbital make-up of the electronic states", "method": {"name": "r²SCAN+rVV10, with Löwdin's projections of the states", "program": "our DFT code", "known_error": "In our tests on 61 crystals, our DFT code and VASP agreed within 0.05 eV on a centre and 1 point on a share nine times in ten, but another choice of orbitals often changes a share by 10 to 60% of itself, and typically moves a centre by 0.1 eV, or by 0.3 for an early metal's d and 0.7 for a metal's p."}, "notes": ["Our DFT code projects the states on free atoms' orbitals, made orthogonal by Löwdin's method, and our own script averages over energy, so counts and shares are approximate.", "A shell's centre is the mean energy of the middle 80% of its filled states, over all its element's atoms, and its marks are the means around their 10% and 90% points. Its count includes its share of the bonds, so a formally empty shell has one too.", "Energies are from the valence-band top, and states are counted down to −12 eV. A shell may have gaps between its marks, so its centre is a mean and needn't be a level. Weight in a distant band can pull a mark far out, and the centre too.", "The shares of the highest filled and the lowest empty state are means over any states that are degenerate with them. Those within 0.3 eV can differ, since a flatter band nearby can outweigh that state.", "The rest of the states lies in shells that aren't named, such as most elements' outer s, or in no orbital, as between the atoms.", "The remaining notes are on the crystal's structure and ground state.", "In a crystal of molecules, the gap in r²SCAN+rVV10 was typically 35 to 45% narrower than by G₀W₀ in our tests."], "caution": "Some of these results are doubtful; see the notes after them.", "structure": {"cell": {"a": 3.797, "b": 6.941, "c": 22.546, "beta": 92.04}, "sites": [["C", "4e", 0.0201, 0.1208, 0.4357], ["C", "4e", 0.0082, 0.6742, 0.6537], ["C", "4e", 0.0799, 0.701, 0.5938], ["C", "4e", 0.1025, 0.5044, 0.6825], ["C", "4e", 0.2436, 0.5522, 0.5632], ["C", "4e", 0.2688, 0.1389, 0.1509], ["C", "4e", 0.3385, 0.1183, 0.0911], ["H", "4e", 0.0461, 0.4832, 0.7287], ["H", "4e", 0.1252, 0.2135, 0.3223], ["H", "4e", 0.1667, 0.014, 0.4109], ["H", "4e", 0.2914, 0.5736, 0.5166], ["H", "4e", 0.4667, 0.2324, 0.0671], ["N", "4e", 0.061, 0.588, 0.0102], ["Cl", "4e", 0.3979, 0.1509, 0.6876]], "relaxed_in": "r²SCAN+rVV10", "starting_structure": "a measured one from the Crystallography Open Database"}, "values": {"filled_shells": {"C 2p": {"electrons_per_atom": 2.8, "centre_eV": -5.08, "lower_mark_eV": -9.8, "upper_mark_eV": -1.3}, "H 1s": {"electrons_per_atom": 0.7, "centre_eV": -6.14, "lower_mark_eV": -10.2, "upper_mark_eV": -3.2}, "N 2p": {"electrons_per_atom": 3.3, "centre_eV": -3.78, "lower_mark_eV": -8.7, "upper_mark_eV": -0.2}, "Cl 3p": {"electrons_per_atom": 5.1, "centre_eV": -3.59, "lower_mark_eV": -6.9, "upper_mark_eV": -1.9}}, "shares_within_0.3_eV_of_the_valence_band_top_percent": {"N 2p": 43, "C 2p": 39, "Cl 3p": 5, "H 1s": 4, "the rest": 8}, "shares_within_0.3_eV_of_the_conduction_band_bottom_percent": {"C 2p": 80, "N 2p": 14, "Cl 3p": 3, "the rest": 3}, "shares_of_the_highest_filled_state_percent": {"C 2p": 71, "N 2p": 19, "Cl 3p": 10, "the rest": 1}, "shares_of_the_lowest_empty_state_percent": {"C 2p": 79, "N 2p": 14, "Cl 3p": 3, "the rest": 3}}, "ground_state": {"method": "r²SCAN+rVV10", "program": "our DFT code", "energy_above_hull_meV_per_atom": 350, "magnetic_order": "none"}, "notes_on_the_results": {"notes": ["What a shell has below the lowest energy that is counted, as in the 2s bands of N, O and F, is left out, so its count can be short. That limit may run through a band here, so the marks and centres of H 1s may depend on it.", "The remaining notes are on the crystal's structure and ground state.", "Its volume ends 5% smaller than in the measured structure from which it began. The calculation leaves out thermal and zero-point expansion."]}, "run_times": {"this_property": ["Our DFT code, r²SCAN+rVV10 single point with density of states (56 atoms, 84 k-points, 360-point k-mesh for the density of states): 93 s on 16 vCPUs (AMD EPYC)."]}}